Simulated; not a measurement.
{"property": "formation energy and charge levels of a defect in a 2D semiconductor or insulator", "host": "monolayer WSi₂N₄ (MoSi₂N₄ type (α₁))", "formula": "WSi2N4", "defect": "an interstitial of W inside the layer", "symbol": "W_i", "series": ["Interstitials in monolayer WSi₂N₄, with what is put in changing", "Monolayers with W as an interstitial, with the host changing"], "method": "Plane-wave PAW DFT in our DFT code, on a free-standing monolayer that repeats only in its plane, with no symmetry and no vibrations. r²SCAN+rVV10 made 86 rough relaxations in a cell of 112 sites at one k-point, from different sites, remade bonds, random moves and net spins, and from the lowest neutral shapes among 120 relaxations in the learned potential PET-MAD and in another. r²SCAN+rVV10 relaxed the lowest few at each charge in the main cell of 252 sites at Γ, and HSE06, which has no dispersion here, relaxed the lowest few of those, and each charge's shape at the next. r²SCAN+rVV10 also tried HSE06's lowest. rev-vdW-DF2 relaxed only r²SCAN+rVV10's lowest, or failing that HSE06's. Each of these three functionals has its own lattice, which is held. Forces were brought under 0.025 eV/Å. The charges from −2 to +2 were tried. The screened hybrid is a single point on HSE06's structure. It is r²SCAN with a share of exact exchange that follows the sheet's calculated screening, from 11% at short range to 100% at long range. Spin–orbit coupling is only in the values that name it, which are single points with any moment along the normal. Each listed charge's lowest state in the main cell was tested by our DFT code's search for lower electronic states. A charged cell is corrected to a lone defect by our own form of the dielectric-slab correction (after Komsa and others, Phys. Rev. X 4, 031044), with r²SCAN+rVV10's static polarisabilities and the far atoms' potentials.", "lab_check_and_known_error": "This kind missed its lab check for levels, sites and ionisation energies, and passed it for the type of doping. The levels were measured by tunnelling in Mo and W dichalcogenides on substrates, while these sheets are free, and are themselves uncertain by 0.1 to 0.35 eV. With spin–orbit shifts added, HSE06's one-electron levels missed 21 measured depths by 0.30 eV on average (14% of the gap, against a mark of 10%), mostly by being shallower, and ordered 87% of clearly different pairs rightly. Its charge transition levels missed 12 by 0.29 eV (15%), the screened hybrid's by 0.27 (14%), and both ordered only 55% rightly. HSE06 had the measured type of doping in 24 of 26 cases, and the site, shape or spin in 10 of 14, some of them measured on thicker crystals, and two hosts' ionisation energies missed by 3% on average. Before doubtful measurements were set aside those were 25 of 29, 10 of 15 and, for three hosts, 6%. No formation energy was checked against a measurement. In r²SCAN+rVV10, and mostly in Mo and W dichalcogenides, a cell about twice as large moved formation energies and levels by 0.02 eV on average (under 1% of the mean energy or gap), though a shallow carrier's can move by 0.2. In that functional VASP repeated 49 formation energies to 0.02 eV on average (0.7% of their mean size), and 99 levels to under 0.01 eV (0.3% of the gap). In 59 cases from across this kind, a search with three times the starts found an HSE06 state that was over 0.1 eV lower (4% of a typical gap) at 10 of 195 charges, by up to 0.85 eV, though at none in a Mo or W dichalcogenide.", "definitions": "A defect counts as named while its guests stay near their sites and no other atom leaves its own by most of a bond. Other defects of the same atoms, such as swaps, weren't searched in full. Charge transition levels are thermodynamic, between the lowest shapes and spins found at each charge, and include the weakly screened energy of charging a sheet in vacuum. Of the band gaps, only the screened hybrid's and G₀W₀'s have that energy too, so a level just beyond another method's edge (a negative depth) can be inside a free sheet's gap. The screened hybrid's depths can be a few tenths of an eV too large, as its gap is mostly wider than G₀W₀'s and lacks spin–orbit coupling. A substrate or a dielectric would narrow the gap, and make donors and acceptors shallower. A carrier spreads over the cell if its mean weight on the outer half of the atoms is over 60% of that on all. A charge that is only such a carrier isn't counted, and a method that doesn't hold a charge has no value for its levels. A defect that is positive at mid-gap acts as a donor, and one that is negative as an acceptor, while a neutral one may still be a deep trap. There two charges are given where a level lies within 0.1 eV, and a neutral defect's spread carrier counts as given up. The screening length is 2π times the in-plane polarisability. One-electron levels are Kohn–Sham eigenvalues above that method's valence band, aligned by the far atoms with no charge correction. They're among the ten bands on either side of the last filled one, less those that spread over the cell. Without spin or spin–orbit coupling each holds two electrons. HSE06's solid reservoirs have r²SCAN+rVV10's cells, which are scaled to its own minimum unless they hold layers, chains or molecules. In a limit that is rich in one of the host's elements, the monolayer sets the other's, and no further compound is considered. A method in which the monolayer is unstable against its elements has no such limits. Heights count from the bent sheet, and nearest atoms are in Å from the defect's middle, with z along the normal. Moments are Hirshfeld's. A small v is a vacancy.", "notes": ["In HSE06 and r²SCAN+rVV10 neutral W_i is metastable, since the same atoms are lower as another defect, which is described at the end. No barrier between them was calculated, and no other neutral value is of that form."], "host_values": {"lattice_constants_Å": {"HSE06": [2.889], "r²SCAN+rVV10": [2.892], "rev-vdW-DF2": [2.907]}, "bonds_in_HSE06_Å": {"Si–N": [1.73, 1.74], "W–N": [2.08]}, "band_gap_eV": {"HSE06": 2.64, "screened hybrid": 3.26, "r²SCAN+rVV10": 2.24, "rev-vdW-DF2": 2.08, "r²SCAN+rVV10 with spin–orbit coupling": 2.23, "G₀W₀ from r²SCAN, on HSE06's structure": 3.07}, "valence_band_from_the_vacuum_eV": {"HSE06": -5.48, "screened hybrid": -5.79, "r²SCAN+rVV10": -5.22, "rev-vdW-DF2": -5.35, "r²SCAN+rVV10 with spin–orbit coupling": -5.22}, "static_screening_length_in_r²SCAN+rVV10_Å": 46.8, "formation_energy_eV_per_formula_unit": {"HSE06": -7.08, "r²SCAN+rVV10": -7.95, "rev-vdW-DF2": -7.24}}, "formation_energy_when_neutral_eV": {"caution": "Some of these results are doubtful; see the notes after them.", "from bcc W": {"HSE06": 10.61, "r²SCAN+rVV10": 10.46, "rev-vdW-DF2": 9.82}, "notes_on_the_results": {"caution": ["At the charge 0 the same atoms were 3.0 eV lower as another defect, in HSE06, which isn't counted."]}}, "energy_released_as_the_free_neutral_atom_joins_the_sheet_eV": {"HSE06": -2.94, "r²SCAN+rVV10": -2.1, "rev-vdW-DF2": -1.08}, "charge_with_the_Fermi_level_at_mid_gap": {"HSE06": "0", "screened hybrid": "0", "r²SCAN+rVV10": "0", "rev-vdW-DF2": "0"}, "charges_stable_within_the_gap": {"HSE06": [1, 0, -1], "screened hybrid": [1, 0, -1]}, "charge_transition_levels": [{"transition": "(+2/+1)", "from_the_vacuum_eV": {"HSE06": -5.85, "screened hybrid": -5.83, "r²SCAN+rVV10": -5.78, "rev-vdW-DF2": -5.92, "r²SCAN+rVV10 with spin–orbit coupling": -5.79}, "above_the_valence_band_eV": {"HSE06": -0.37, "screened hybrid": -0.04, "r²SCAN+rVV10": -0.57, "rev-vdW-DF2": -0.58, "r²SCAN+rVV10 with spin–orbit coupling": -0.57}, "below_the_conduction_band_eV": {"HSE06": 3.01, "screened hybrid": 3.3, "r²SCAN+rVV10": 2.81, "rev-vdW-DF2": 2.66, "r²SCAN+rVV10 with spin–orbit coupling": 2.8}}, {"transition": "(+1/0)", "caution": "Some of these results are doubtful; see the notes after them.", "from_the_vacuum_eV": {"HSE06": -4.98, "screened hybrid": -4.93, "r²SCAN+rVV10": -4.9, "rev-vdW-DF2": -5.08, "r²SCAN+rVV10 with spin–orbit coupling": -4.9}, "above_the_valence_band_eV": {"HSE06": 0.5, "screened hybrid": 0.86, "r²SCAN+rVV10": 0.32, "rev-vdW-DF2": 0.27, "r²SCAN+rVV10 with spin–orbit coupling": 0.31}, "below_the_conduction_band_eV": {"HSE06": 2.13, "screened hybrid": 2.4, "r²SCAN+rVV10": 1.92, "rev-vdW-DF2": 1.81, "r²SCAN+rVV10 with spin–orbit coupling": 1.92}, "notes_on_the_results": {"caution": ["At the charge 0 the same atoms were 3.0 eV lower as another defect, in HSE06, which isn't counted."]}}, {"transition": "(0/-1)", "caution": "Some of these results are doubtful; see the notes after them.", "from_the_vacuum_eV": {"HSE06": -3.21, "screened hybrid": -3.23, "r²SCAN+rVV10": -3.28, "rev-vdW-DF2": -3.45, "r²SCAN+rVV10 with spin–orbit coupling": -3.29}, "above_the_valence_band_eV": {"HSE06": 2.28, "screened hybrid": 2.56, "r²SCAN+rVV10": 1.94, "rev-vdW-DF2": 1.89, "r²SCAN+rVV10 with spin–orbit coupling": 1.93}, "below_the_conduction_band_eV": {"HSE06": 0.36, "screened hybrid": 0.7, "r²SCAN+rVV10": 0.3, "rev-vdW-DF2": 0.19, "r²SCAN+rVV10 with spin–orbit coupling": 0.3}, "notes_on_the_results": {"caution": ["At the charge 0 the same atoms were 3.0 eV lower as another defect, in HSE06, which isn't counted."]}}, {"transition": "(-1/-2)", "from_the_vacuum_eV": {"HSE06": -2.53, "screened hybrid": -2.45, "r²SCAN+rVV10": -2.51, "rev-vdW-DF2": -2.83, "r²SCAN+rVV10 with spin–orbit coupling": -2.52}, "above_the_valence_band_eV": {"HSE06": 2.96, "screened hybrid": 3.34, "r²SCAN+rVV10": 2.71, "rev-vdW-DF2": 2.52, "r²SCAN+rVV10 with spin–orbit coupling": 2.7}, "below_the_conduction_band_eV": {"HSE06": -0.32, "screened hybrid": -0.08, "r²SCAN+rVV10": -0.47, "rev-vdW-DF2": -0.44, "r²SCAN+rVV10 with spin–orbit coupling": -0.47}}], "agreement_of_the_methods": "HSE06, r²SCAN+rVV10 and rev-vdW-DF2 agree on the sign of the formation energy from the elements, and span 0.79 eV, or 7% of the largest. HSE06, screened hybrid, r²SCAN+rVV10 and rev-vdW-DF2 agree on its charge at mid-gap. From the vacuum, the 4 functionals' (+2/+1) levels span 0.14 eV, or 5% of HSE06's gap. From the vacuum, the 4 functionals' (+1/0) levels span 0.18 eV, or 7% of HSE06's gap. From the vacuum, the 4 functionals' (0/-1) levels span 0.24 eV, or 9% of HSE06's gap. From the vacuum, the 4 functionals' (-1/-2) levels span 0.38 eV, or 14% of HSE06's gap.", "states": [{"charge": 2, "method": "HSE06", "net_spin_μB": 0, "structure": "One W lies 1.06 Å along the normal from a site of W, with 3 N at 1.96 Å, 7 W at 2.12 and 3.13 (×6) Å and 3 Si at 2.73 Å. From it, that site's other neighbours are 3 N at 3.11 Å. One W lies 1.06 Å along the normal from a site of W, with 3 N at 1.96 Å, 7 W at 2.12 and 3.13 (×6) Å and 3 Si at 2.73 Å.", "Bader_charges_e": ["W +1.26", "W +1.26"], "one_electron_levels_in_the_gap_eV": {"HSE06": ["0.80: empty, 52% on W, 43% on N, 5% on Si", "2.29: empty, 38% on N, 32% on Si, 30% on W"], "r²SCAN+rVV10 with spin–orbit coupling": ["0.44 (×2): empty", "1.87 (×2): empty"]}, "charge_correction_eV": 4.52, "nearest_atoms": ["W 0.00 0.00 -1.06", "W 0.00 0.00 1.06", "N 0.00 1.93 1.38", "N 0.00 1.93 -1.38", "N 1.67 -0.96 1.38", "N 1.67 -0.96 -1.38", "N -1.67 -0.96 1.38", "N -1.67 -0.96 -1.38", "Si 0.00 1.75 3.16", "Si 0.00 1.75 -3.16", "Si 1.52 -0.88 3.16", "Si 1.52 -0.88 -3.16", "Si -1.52 -0.88 3.16", "Si -1.52 -0.88 -3.16", "W -1.44 2.57 0.00", "W 1.50 -2.53 0.00", "W 2.94 -0.04 0.00", "W 1.44 2.56 0.00", "W -2.94 -0.04 0.00", "W -1.50 -2.53 0.00", "N 1.45 0.84 3.51", "N 1.45 0.84 -3.51", "N -1.45 0.84 -3.51", "N 0.00 -1.67 3.51", "N 0.00 -1.67 -3.51", "N -1.45 0.84 3.51"]}, {"charge": 1, "method": "HSE06", "net_spin_μB": 1, "structure": "One W lies 1.06 Å along the normal from a site of W, with 3 N at 1.95 Å, 7 W at 2.12 and 3.12 (×6) Å and 3 Si at 2.73 Å. From it, that site's other neighbours are 3 N at 3.12 Å. One W lies 1.06 Å along the normal from a site of W, with 3 N at 1.95 Å, 7 W at 2.12 and 3.12 (×6) Å and 3 Si at 2.73 Å.", "largest_moments_μB": ["W 0.09", "W 0.09", "W 0.09", "W 0.09", "W 0.09", "W 0.09"], "Bader_charges_e": ["W +1.29", "W +1.29"], "one_electron_levels_in_the_gap_eV": {"HSE06": ["0.42: up, filled, 52% on W, 43% on N, 5% on Si", "2.31: up, empty, 38% on N, 32% on Si, 29% on W", "1.02: down, empty, 53% on W, 42% on N, 6% on Si", "2.39: down, empty, 38% on N, 33% on Si, 28% on W"], "r²SCAN+rVV10 with spin–orbit coupling": ["0.04: filled", "0.10: filled", "0.39: filled", "0.66: empty", "1.91: empty", "1.97: empty"]}, "charge_correction_eV": 1.15, "nearest_atoms": ["W 0.00 0.00 -1.06", "W 0.00 0.00 1.06", "N 0.00 1.92 1.40", "N 0.00 1.92 -1.40", "N 1.66 -0.96 1.40", "N 1.66 -0.96 -1.40", "N -1.66 -0.96 1.40", "N -1.66 -0.96 -1.40", "Si 0.00 1.75 -3.16", "Si 1.52 -0.88 3.16", "Si 1.52 -0.88 -3.16", "Si 0.00 1.75 3.16", "Si -1.52 -0.88 3.16", "Si -1.52 -0.88 -3.16", "W -1.44 2.55 0.00", "W 1.49 -2.53 0.00", "W 2.93 -0.03 0.00", "W 1.44 2.55 0.00", "W -2.93 -0.03 0.00", "W -1.49 -2.52 0.00", "N 1.45 0.84 3.53", "N 1.45 0.84 -3.53", "N -1.45 0.84 -3.53", "N 0.00 -1.68 3.53", "N 0.00 -1.68 -3.53", "N -1.45 0.84 3.53"]}, {"charge": 0, "method": "HSE06", "net_spin_μB": 0, "structure": "One W lies 1.05 Å along the normal from a site of W, with 3 N at 1.95 Å, 7 W at 2.11 and 3.10 (×6) Å and 3 Si at 2.74 Å. From it, that site's other neighbours are 3 N at 3.14 Å. One W lies 1.06 Å along the normal from a site of W, with 3 N at 1.95 Å, 7 W at 2.11 and 3.10 (×6) Å and 3 Si at 2.74 Å.", "Bader_charges_e": ["W +1.31", "W +1.31"], "one_electron_levels_in_the_gap_eV": {"HSE06": ["0.09 (×2): filled, 67% on W, 30% on N", "0.64: filled, 52% on W, 42% on N, 5% on Si", "2.42: empty, 38% on N, 34% on Si, 28% on W"], "r²SCAN+rVV10 with spin–orbit coupling": ["0.07 (×2): filled", "0.24 (×2): filled", "0.63 (×2): filled", "2.02 (×2): empty"]}, "nearest_atoms": ["W 0.00 0.00 -1.05", "W 0.00 0.00 1.06", "N 0.00 1.92 1.43", "N 0.00 1.92 -1.43", "N 1.66 -0.96 1.43", "N 1.66 -0.96 -1.43", "N -1.66 -0.96 1.43", "N -1.66 -0.96 -1.43", "Si 0.00 1.75 3.16", "Si 0.00 1.75 -3.16", "Si 1.51 -0.87 3.16", "Si -1.51 -0.87 -3.16", "Si 1.51 -0.87 -3.16", "Si -1.51 -0.87 3.16", "W -1.45 2.54 0.00", "W 1.47 -2.52 0.00", "W -2.92 -0.02 0.00", "W -1.47 -2.52 0.00", "W 2.92 -0.02 0.00", "W 1.45 2.54 0.00", "N 1.46 0.84 3.56", "N -1.46 0.84 -3.56", "N 0.00 -1.69 3.56", "N 1.46 0.84 -3.56", "N -1.46 0.84 3.56", "N 0.00 -1.69 -3.56"]}, {"charge": -1, "method": "HSE06", "net_spin_μB": 1, "structure": "One W lies 1.07 Å along the normal from a site of W, with 3 N at 1.95 Å, 7 W at 2.14 and 3.11 (×6) Å and 3 Si at 2.69 Å. From it, that site's other neighbours are 3 N at 3.14 Å. One W lies 1.07 Å along the normal from a site of W, with 3 N at 1.95 Å, 7 W at 2.14 and 3.11 (×6) Å and 3 Si at 2.69 Å.", "largest_moments_μB": ["W 0.14", "W 0.14"], "Bader_charges_e": ["W +1.16", "W +1.16"], "one_electron_levels_in_the_gap_eV": {"HSE06": ["0.32 (×2): up, filled, 68% on W, 29% on N", "0.72: up, filled, 52% on W, 42% on N, 6% on Si", "1.36: up, filled, 38% on N, 32% on Si, 30% on W", "0.34 (×2): down, filled, 68% on W, 29% on N", "0.81: down, filled, 52% on W, 42% on N, 6% on Si", "2.48: down, empty, 37% on N, 37% on Si, 26% on W"], "r²SCAN+rVV10 with spin–orbit coupling": ["0.31 (×2): filled", "0.43 (×2): filled", "0.71: filled", "0.78: filled", "1.16: filled", "2.07: empty"]}, "charge_correction_eV": 1.12, "nearest_atoms": ["W 0.00 0.00 -1.07", "W 0.00 0.00 1.07", "N 0.00 1.92 1.42", "N 0.00 1.92 -1.42", "N 1.66 -0.96 1.42", "N 1.66 -0.96 -1.42", "N -1.66 -0.96 1.42", "N -1.66 -0.96 -1.42", "Si 0.00 1.69 -3.15", "Si 1.47 -0.85 3.15", "Si 1.47 -0.85 -3.15", "Si -1.47 -0.85 -3.15", "Si 0.00 1.70 3.15", "Si -1.47 -0.85 3.15", "W -1.47 -2.52 0.00", "W -1.45 2.54 0.00", "W 1.47 -2.52 0.00", "W 2.92 -0.02 0.00", "W -2.92 -0.02 0.00", "W 1.45 2.54 0.00", "N 1.49 0.86 3.62", "N 1.49 0.86 -3.62", "N -1.49 0.86 3.62", "N -1.49 0.86 -3.62", "N 0.00 -1.72 3.62", "N 0.00 -1.72 -3.62"]}, {"charge": -2, "method": "HSE06", "net_spin_μB": 0, "structure": "One W lies 1.08 Å along the normal from a site of W, with 3 N at 1.95 Å, 7 W at 2.16 and 3.11 (×6) Å and 3 Si at 2.63 Å. From it, that site's other neighbours are 3 N at 3.15 Å. One W lies 1.08 Å along the normal from a site of W, with 3 N at 1.95 Å, 7 W at 2.16 and 3.11 (×6) Å and 3 Si at 2.63 Å.", "Bader_charges_e": ["W +0.97", "W +0.97"], "one_electron_levels_in_the_gap_eV": {"HSE06": ["0.52 (×2): filled, 68% on W, 28% on N", "0.86: filled, 51% on W, 42% on N, 7% on Si", "1.25: filled, 38% on N, 36% on Si, 26% on W"], "r²SCAN+rVV10 with spin–orbit coupling": ["0.51 (×2): filled", "0.60 (×2): filled", "0.84 (×2): filled", "1.15 (×2): filled"]}, "charge_correction_eV": 4.58, "nearest_atoms": ["W 0.00 0.00 -1.08", "W 0.00 0.00 1.08", "N 0.00 1.92 1.42", "N 0.00 1.92 -1.42", "N 1.66 -0.96 1.42", "N 1.66 -0.96 -1.42", "N -1.66 -0.96 1.42", "N -1.66 -0.96 -1.42", "Si 1.41 -0.82 3.14", "Si -1.41 -0.82 -3.14", "Si 0.00 1.63 3.14", "Si 0.00 1.63 -3.14", "Si 1.41 -0.82 -3.14", "Si -1.41 -0.82 3.14", "W -1.44 2.54 0.00", "W 1.47 -2.52 0.00", "W 2.92 -0.02 0.00", "W 1.44 2.54 0.00", "W -2.92 -0.02 0.00", "W -1.47 -2.52 0.00", "N 1.52 0.88 3.68", "N 1.52 0.88 -3.68", "N -1.52 0.88 3.67", "N -1.52 0.88 -3.68", "N 0.00 -1.76 3.68", "N 0.00 -1.76 -3.68"]}], "lowest_neutral_shapes_of_the_search": [{"method": "r²SCAN+rVV10, roughly, in the small cell", "above_the_lowest_eV": 0.0, "net_spin_μB": 0, "structure": "One W lies 1.06 Å along the normal from a site of W, with 3 N at 1.95 Å, 7 W at 2.12 and 3.10 (×6) Å and 3 Si at 2.74 Å. From it, that site's other neighbours are 3 N at 3.14 Å. One W lies 1.06 Å along the normal from a site of W, with 3 N at 1.95 Å, 7 W at 2.12 and 3.10 (×6) Å and 3 Si at 2.74 Å."}, {"method": "r²SCAN+rVV10, roughly, in the small cell", "above_the_lowest_eV": 1.55, "net_spin_μB": 2, "structure": "One W lies 1.02 Å along the normal from a site of W, with 3 N at 1.95 Å, 7 W at 2.16, 3.09 (×4) and 3.12 (×2) Å and 3 Si at 2.74 Å. From it, that site's other neighbours are 3 N at 3.04 and 3.12 (×2) Å. One Si lies 1.17 Å outwards from a site of Si, with 3 N at 1.76 and 1.79 (×2) Å. From it, that site's other neighbours are 1 N at 2.89 Å. One W lies 1.14 Å along the normal and 0.14 Å sideways from a site of W, with 3 N at 1.87 and 1.99 (×2) Å, 7 W at 2.16, 3.06 (×2), 3.12 (×2) and 3.23 (×2) Å and 2 Si at 2.75 Å. Those two sites are 3.41 Å apart."}, {"method": "r²SCAN+rVV10, roughly, in the small cell", "above_the_lowest_eV": 2.17, "net_spin_μB": 0, "structure": "One N lies 0.48 Å outwards and 0.77 Å sideways from a site of N, with 1 Si at 1.74 Å and 2 W at 1.86 and 1.99 Å. From it, that site's other neighbours are 2 W at 2.93 Å and 1 N at 3.13 Å. One W lies 0.52 Å outwards and 1.09 Å sideways from a site of N, with 4 N at 1.86, 2.11 (×2) and 2.26 Å, 3 Si at 2.24 and 2.58 (×2) Å and 4 W at 2.47 (×2), 2.92 and 3.34 Å. Of the host's atoms, these have drawn apart: N–Si from 1.74 to 2.60 Å."}, {"method": "r²SCAN+rVV10, roughly, in the small cell", "above_the_lowest_eV": 2.39, "net_spin_μB": 0, "structure": "One W lies 1.51 Å from the sheet's middle plane, in line with a site of W along the normal, with 4 N at 1.92 (×2), 1.95 and 2.63 Å, 6 W at 2.24, 3.12 (×2), 3.25 (×2) and 3.50 Å and 3 Si at 2.42 and 2.56 (×2) Å. Of the host's atoms, these have drawn together: Si–W from 3.42 to 2.97 Å and Si–W from 3.42 to 3.00 Å (×2). Of the host's atoms, these have drawn apart: N–Si from 1.73 to 2.54 Å, N–W from 2.09 to 3.11 Å and N–W from 2.09 to 3.12 Å."}], "the_same_neutral_atoms_as_another_defect": {"lower_by_eV": {"HSE06": 2.97, "r²SCAN+rVV10": 2.47}, "method": "HSE06", "net_spin_μB": 6, "structure": "One W lies 3.23 Å beyond the sheet's outer plane of atoms, in line with a site of N along the normal, with 1 N at 3.23 Å and 1 Si at 4.03 Å. No covalent bond's length joins the W to the sheet."}, "run_times": ["r²SCAN+rVV10 single point in our DFT code (112 atoms): 21 s on 4 vCPUs (AMD EPYC).", "r²SCAN+rVV10 rough relaxations of the search, up to eight in turn, in our DFT code, 15 runs (113 atoms): 328 to 4,622 s each on 4 vCPUs (AMD EPYC, Intel Xeon).", "relaxations with a learned potential, and not DFT (113 atoms): 14 s on one shared H100.", "relaxations with the learned potential PET-MAD, and not DFT (113 atoms): 363 s on 16 vCPUs (Intel Xeon).", "r²SCAN+rVV10 single point in our DFT code, 7 runs (252 to 253 atoms): 49 to 165 s each on 16 vCPUs (AMD EPYC, AMD EPYC 9755, Intel Xeon).", "r²SCAN+rVV10 relaxation in our DFT code, 6 runs (253 atoms): 112 to 506 s each on 16 vCPUs (AMD EPYC, AMD EPYC 9755, Intel Xeon).", "HSE06 single point in our DFT code (252 atoms): 15 s on one H200.", "HSE06 relaxation in our DFT code, 6 runs (253 atoms): 15 to 33 s each on one H100.", "r²SCAN+rVV10 search for a lower electronic state in our DFT code, 6 runs (253 atoms): 267 to 1,378 s each on 16 vCPUs (AMD EPYC, AMD EPYC 9755, Intel Xeon).", "HSE06 search for a lower electronic state in our DFT code, 6 runs (253 atoms): 57 to 117 s each on one H100.", "screened hybrid single point in our DFT code (252 atoms): 31 s on one H200.", "screened hybrid single point with a search for a lower electronic state in our DFT code, 5 runs (253 atoms): 74 to 175 s each on one H100.", "rev-vdW-DF2 single point in our DFT code (252 atoms): 57 s on 16 vCPUs (AMD EPYC).", "rev-vdW-DF2 relaxation with a search for a lower electronic state in our DFT code, 5 runs (253 atoms): 167 to 577 s each on 16 vCPUs (AMD EPYC, AMD EPYC 9755, Intel Xeon).", "r²SCAN+rVV10 spin–orbit single point in our DFT code (252 atoms): 18 s on one H200.", "r²SCAN+rVV10 spin–orbit single point with a search for a lower electronic state in our DFT code, 5 runs (253 atoms): 31 to 68 s each on one H100."]}